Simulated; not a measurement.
{"formula": "Na2Te", "space_group": "Fm-3m", "property": "formation and cohesive energy", "units": {"formation energy": "eV per atom", "cohesive energy": "eV per atom"}, "notes": ["The measured volume is a single paper's, mostly at room temperature, and other papers' can differ from it by 1 or 2%.", "These energies are for 0 K, without zero-point motion, and without spin–orbit coupling unless their method names it.", "The starting structure is a measured one from the Crystallography Open Database, with 3 atoms in the primitive cell.", "A method without structure_from relaxed the crystal itself. Its time sums all of its runs on this crystal, with any search of magnetic orders. A method with structure_from starts from that ground state, whose runs its time leaves out, and so does one with relaxed_again_from, which then relaxes the crystal by its own method. Runs on elements and free atoms, which many crystals share, are mostly left out too. Machines differ, so like runs' times can differ severalfold. K-points are counted before symmetry."], "calculated": {"learned potentials": [{"method": "MACE-MPA-0 (a learned potential that was trained on PBE), at its own relaxed structure and not DFT's", "program": "UPET 0.3.1; MACE 0.3.16; ASE 3.30", "values": {"formation energy": -0.953}, "vCPU_hours": 0.18, "longest_run": "The learned potentials MACE-MPA-0, PET-MAD, PET-OMat and PET-OMATPES, relaxation in each (16 atoms): 32 s on 4 vCPUs (AMD EPYC)", "time_is_shared_with": ["PET-MAD", "PET-OMATPES", "PET-OMat"]}, {"method": "PET-MAD (a learned potential that was trained on r²SCAN), at its own relaxed structure and not DFT's", "program": "UPET 0.3.1; MACE 0.3.16; ASE 3.30", "values": {"formation energy": -1.142}, "vCPU_hours": 0.18, "longest_run": "The learned potentials MACE-MPA-0, PET-MAD, PET-OMat and PET-OMATPES, relaxation in each (16 atoms): 32 s on 4 vCPUs (AMD EPYC)", "time_is_shared_with": ["PET-OMATPES", "PET-OMat", "MACE-MPA-0"]}, {"method": "PET-OMat (a learned potential that was trained on PBE), at its own relaxed structure and not DFT's", "program": "UPET 0.3.1; MACE 0.3.16; ASE 3.30", "values": {"formation energy": -0.946}, "vCPU_hours": 0.18, "longest_run": "The learned potentials MACE-MPA-0, PET-MAD, PET-OMat and PET-OMATPES, relaxation in each (16 atoms): 32 s on 4 vCPUs (AMD EPYC)", "time_is_shared_with": ["PET-MAD", "PET-OMATPES", "MACE-MPA-0"]}, {"method": "PET-OMATPES (a learned potential that was trained on r²SCAN), at its own relaxed structure and not DFT's", "program": "UPET 0.3.1; MACE 0.3.16; ASE 3.30", "values": {"formation energy": -1.142}, "vCPU_hours": 0.18, "longest_run": "The learned potentials MACE-MPA-0, PET-MAD, PET-OMat and PET-OMATPES, relaxation in each (16 atoms): 32 s on 4 vCPUs (AMD EPYC)", "time_is_shared_with": ["PET-MAD", "PET-OMat", "MACE-MPA-0"]}], "the local density approximation": [{"method": "LDA", "program": "our DFT code", "notes": ["Its PAW files were made for PBE, and in tests two programs' LDA formation energies typically differed by 0.01 eV per atom, and by 0.02 in oxides."], "values": {"formation energy": -0.928}, "volume_above_measured_percent": -8.7, "vCPU_hours": 0.021, "longest_run": "Our DFT code, LDA relaxation (3 atoms, 5×5×5 k-mesh, 4 steps): 2 s on 4 vCPUs (AMD EPYC)"}], "GGAs": [{"method": "AM05", "program": "VASP 6.6.1", "values": {"formation energy": -0.89}, "volume_above_measured_percent": -0.7}, {"method": "BLYP", "program": "our DFT code", "values": {"formation energy": -1.078}, "volume_above_measured_percent": 3.5, "vCPU_hours": 0.023, "longest_run": "Our DFT code, BLYP relaxation (3 atoms, 5×5×5 k-mesh, 5 steps): 5 s on 4 vCPUs (AMD EPYC)"}, {"method": "PBE", "program": "VASP 6.6.1", "values": {"formation energy": -0.938}, "volume_above_measured_percent": 0.3}, {"method": "PBE", "program": "our DFT code", "values": {"formation energy": -0.939}, "volume_above_measured_percent": 0.1, "vCPU_hours": 0.024, "longest_run": "Our DFT code, PBE single point (3 atoms, 5×5×5 k-mesh, spin-polarised): 3 s on 4 vCPUs (AMD EPYC)"}, {"method": "PBEsol", "program": "our DFT code", "values": {"formation energy": -0.903}, "volume_above_measured_percent": -3.4, "vCPU_hours": 0.024, "longest_run": "Our DFT code, PBEsol single point (3 atoms, 5×5×5 k-mesh, spin-polarised): 3 s on 4 vCPUs (AMD EPYC)"}, {"method": "PBEsol", "program": "VASP 6.6.1", "values": {"formation energy": -0.9}, "volume_above_measured_percent": -3.0}, {"method": "revPBE", "program": "our DFT code", "values": {"formation energy": -0.953}, "volume_above_measured_percent": 4.6, "vCPU_hours": 0.024, "longest_run": "Our DFT code, revPBE relaxation (3 atoms, 5×5×5 k-mesh, 5 steps): 7 s on 4 vCPUs (AMD EPYC)"}, {"method": "RPBE", "program": "our DFT code", "values": {"formation energy": -0.947}, "volume_above_measured_percent": 5.2, "vCPU_hours": 0.019, "longest_run": "Our DFT code, RPBE relaxation (3 atoms, 5×5×5 k-mesh, 5 steps): 2 s on 4 vCPUs (AMD EPYC)"}], "GGAs with dispersion forces": [{"method": "BEEF-vdW", "program": "VASP 6.6.1", "values": {"formation energy": -0.961}, "volume_above_measured_percent": 0.9}, {"method": "optB86b-vdW", "program": "VASP 6.6.1", "values": {"formation energy": -0.947}, "volume_above_measured_percent": -2.2}, {"method": "optB88-vdW", "program": "VASP 6.6.1", "values": {"formation energy": -1.003}, "volume_above_measured_percent": -2.2}, {"method": "PBE+D3", "program": "our DFT code", "values": {"formation energy": -0.927}, "volume_above_measured_percent": -6.3, "vCPU_hours": 0.023, "longest_run": "Our DFT code, PBE+D3 relaxation (3 atoms, 5×5×5 k-mesh, 4 steps): 4 s on 4 vCPUs (AMD EPYC)"}, {"method": "rev-vdW-DF2", "program": "VASP 6.6.1", "values": {"formation energy": -0.939}, "volume_above_measured_percent": -2.0}, {"method": "revPBE+D3", "program": "our DFT code", "values": {"formation energy": -0.923}, "volume_above_measured_percent": -7.5, "vCPU_hours": 0.02, "longest_run": "Our DFT code, revPBE+D3 relaxation (3 atoms, 5×5×5 k-mesh, 5 steps): 2 s on 4 vCPUs (AMD EPYC)"}, {"method": "rVV10", "program": "VASP 6.6.1", "values": {"formation energy": -0.95}, "volume_above_measured_percent": -1.3}, {"method": "vdW-DF-cx", "program": "VASP 6.6.1", "values": {"formation energy": -0.921}, "volume_above_measured_percent": -0.4}, {"method": "vdW-DF2", "program": "VASP 6.6.1", "values": {"formation energy": -1.06}, "volume_above_measured_percent": 2.2}, {"method": "vdW-DF3-opt2", "program": "VASP 6.6.1", "values": {"formation energy": -0.932}, "volume_above_measured_percent": -3.2}, {"method": "BEEF-vdW, with its ensemble's spread", "program": "VASP 6.6.1", "relaxed_again_from": "r²SCAN+rVV10", "uncertainty_of_the_calculation": {"formation energy": 0.11}, "values": {"formation energy": -0.961}}], "meta-GGAs": [{"method": "LAK", "program": "VASP 6.6.1", "values": {"formation energy": -1.07}, "volume_above_measured_percent": -2.2}, {"method": "MS2", "program": "VASP 6.6.1", "values": {"formation energy": -0.988}, "volume_above_measured_percent": -3.3}, {"method": "OFR2", "program": "VASP 6.6.1", "notes": ["In our tests this functional took one or more elements, which it isn't run on, to energies that seem too low by over 0.1 eV per atom. A compound could do the same."], "values": {"formation energy": -0.997}, "volume_above_measured_percent": -5.8}, {"method": "revTPSS", "program": "VASP 6.6.1", "notes": ["In our tests this functional took one or more elements, which it isn't run on, to energies that seem too low by over 0.1 eV per atom. A compound could do the same."], "values": {"formation energy": -0.988}, "volume_above_measured_percent": 0.1}, {"method": "r²SCAN", "program": "our DFT code", "values": {"formation energy": -1.128, "cohesive energy": 2.6}, "volume_above_measured_percent": -2.1, "vCPU_hours": 0.026, "longest_run": "Our DFT code, r²SCAN single point (3 atoms, 5×5×5 k-mesh, spin-polarised): 3 s on 4 vCPUs (AMD EPYC)"}, {"method": "r²SCAN", "program": "VASP 6.6.1", "values": {"formation energy": -1.134, "cohesive energy": 2.61}, "volume_above_measured_percent": -2.6}, {"method": "r²SCAN", "program": "ABINIT 10.8.3", "values": {"formation energy": -1.123}, "volume_above_measured_percent": -1.6}, {"method": "r²SCAN+D3", "program": "our DFT code", "values": {"formation energy": -1.133}, "volume_above_measured_percent": -5.0, "vCPU_hours": 0.028, "longest_run": "Our DFT code, r²SCAN+D3 single point (3 atoms, 5×5×5 k-mesh, spin-polarised): 4 s on 4 vCPUs (AMD EPYC)"}, {"method": "r²SCAN+D4", "program": "our DFT code", "values": {"formation energy": -1.112}, "volume_above_measured_percent": -2.9, "vCPU_hours": 0.02, "longest_run": "Our DFT code, r²SCAN+D4 single point (3 atoms, 5×5×5 k-mesh, spin-polarised): 3 s on 4 vCPUs (AMD EPYC)"}, {"method": "r²SCAN+rVV10", "program": "our DFT code", "values": {"formation energy": -1.104, "cohesive energy": 2.69}, "volume_above_measured_percent": -3.7, "vCPU_hours": 0.046, "longest_run": "Our DFT code, r²SCAN+rVV10 single point (3 atoms, 5×5×5 k-mesh, spin-polarised): 8 s on 4 vCPUs (AMD EPYC)"}, {"method": "r²SCAN-L", "program": "VASP 6.6.1", "notes": ["In our tests this functional took one or more elements, which it isn't run on, to energies that seem too low by over 0.1 eV per atom. A compound could do the same."], "values": {"formation energy": -1.087}, "volume_above_measured_percent": -3.8}, {"method": "SCAN", "program": "VASP 6.6.1", "values": {"formation energy": -1.082}, "volume_above_measured_percent": -3.6}, {"method": "r²SCAN+rVV10, corrected for spin–orbit coupling", "program": "our DFT code", "structure_from": "r²SCAN+rVV10", "spin_orbit_shift_from": {"formation energy": "r²SCAN+rVV10+SOC in our DFT code", "cohesive energy": "r²SCAN+rVV10+SOC in our DFT code"}, "values": {"formation energy": -1.098}, "vCPU_hours": 0.042, "longest_run": "Our DFT code, r²SCAN+rVV10+SOC single point with band energies (3 atoms, 4×4×4 k-mesh, bands at 7 k-points): 10 s on 4 vCPUs (AMD EPYC)"}, {"method": "r²SCAN, corrected for spin–orbit coupling", "program": "our DFT code", "structure_from": "r²SCAN", "spin_orbit_shift_from": {"formation energy": "r²SCAN+SOC in our DFT code", "cohesive energy": "r²SCAN+SOC in our DFT code"}, "values": {"formation energy": -1.122}, "vCPU_hours": 0.011, "longest_run": "Our DFT code, r²SCAN+SOC single point with band energies (3 atoms, 4×4×4 k-mesh, with a search for the band edges over many further k-points): 6 s on 4 vCPUs (AMD EPYC)"}], "hybrid functionals": [{"method": "B3LYP", "program": "our DFT code", "values": {"formation energy": -1.18}, "volume_above_measured_percent": 0.7, "vCPU_hours": 0.2, "longest_run": "Our DFT code, B3LYP relaxation (3 atoms, 4×4×4 k-mesh, 4 steps): 34 s on 16 vCPUs (AMD EPYC)"}, {"method": "HSE06", "program": "our DFT code", "values": {"formation energy": -1.059}, "volume_above_measured_percent": -2.1, "vCPU_hours": 0.1, "longest_run": "Our DFT code, HSE06 relaxation (3 atoms, 4×4×4 k-mesh, 2 steps): 10 s on 16 vCPUs (Intel Xeon)"}, {"method": "HSE06", "program": "VASP 6.6.1", "values": {"formation energy": -1.055}, "volume_above_measured_percent": -1.5}, {"method": "HSE06+D3", "program": "our DFT code", "values": {"formation energy": -1.064}, "volume_above_measured_percent": -10.3, "vCPU_hours": 0.18, "longest_run": "Our DFT code, HSE06+D3 relaxation (3 atoms, 4×4×4 k-mesh, 4 steps): 24 s on 16 vCPUs (Intel Xeon)"}, {"method": "HSEsol", "program": "our DFT code", "values": {"formation energy": -1.044}, "volume_above_measured_percent": -4.0, "vCPU_hours": 0.13, "longest_run": "Our DFT code, HSEsol relaxation (3 atoms, 4×4×4 k-mesh, 4 steps): 15 s on 16 vCPUs (AMD EPYC)"}, {"method": "PBE0", "program": "our DFT code", "values": {"formation energy": -1.075}, "volume_above_measured_percent": -2.1, "vCPU_hours": 0.072, "longest_run": "Our DFT code, PBE0 relaxation (3 atoms, 4×4×4 k-mesh, 2 steps): 5 s on 16 vCPUs (AMD EPYC)"}, {"method": "r²SCAN0", "program": "our DFT code", "values": {"formation energy": -1.193}, "volume_above_measured_percent": -2.6, "vCPU_hours": 0.093, "longest_run": "Our DFT code, r²SCAN0 relaxation (3 atoms, 4×4×4 k-mesh, 3 steps): 10 s on 16 vCPUs (AMD EPYC)"}, {"method": "r²SCANh", "program": "our DFT code", "values": {"formation energy": -1.156}, "volume_above_measured_percent": -2.1, "vCPU_hours": 0.079, "longest_run": "Our DFT code, r²SCANh relaxation (3 atoms, 4×4×4 k-mesh, 2 steps): 9 s on 16 vCPUs (AMD EPYC)"}, {"method": "HSE06, corrected for spin–orbit coupling", "program": "our DFT code", "structure_from": "HSE06", "spin_orbit_shift_from": {"formation energy": "r²SCAN+SOC in our DFT code"}, "values": {"formation energy": -1.053}, "vCPU_hours": 0.051, "longest_run": "Our DFT code, HSE06+SOC single point (3 atoms, 4×4×4 k-mesh): 9 s on 16 vCPUs (AMD EPYC)"}], "the RPA": [{"method": "RPA", "program": "VASP 6.6.1", "structure_from": "r²SCAN+rVV10", "uncertainty_of_the_calculation": {"formation energy": 0.03, "cohesive energy": 0.05}, "notes": ["The RPA's orbitals, r²SCAN's and not PBEsol's, were chosen here partly because they matched measured energies and volumes slightly better, in tests that may have included this crystal.", "In our tests on seven salts of Na, the RPA's formation energies on r²SCAN's orbitals were lower in VASP than in a second program, by 0.02 to 0.04 eV per atom."], "values": {"formation energy": -1.16, "cohesive energy": 2.57}}], "quantum Monte Carlo and coupled clusters": [{"method": "AFQMC", "program": "Our DFT code; VASP 6.6.1", "structure_from": "r²SCAN+rVV10", "uncertainty_of_the_calculation": {"cohesive energy": 0.06}, "notes": ["Our DFT code calculated the energy by auxiliary-field quantum Monte Carlo (AFQMC) for the structure that r²SCAN+rVV10 relaxed, in a supercell of 12 atoms at one k-point, with a basis made from PBEsol's orbitals. VASP carried it to the infinite crystal by the random-phase approximation (RPA) on Hartree–Fock orbitals."], "values": {"cohesive energy": 2.67}}, {"method": "diffusion Monte Carlo", "program": "QMCPACK 4.4.0; Quantum ESPRESSO 7.5", "structure_from": "r²SCAN+rVV10", "uncertainty_of_the_calculation": {"cohesive energy": 0.07}, "notes": ["Spin–orbit coupling, which is left out, lowers the free atoms by about 0.09 eV per atom, by measured or calculated levels, so the cohesive energy of Na₂Te is too high by up to about that much, here and in a functional alike."], "values": {"cohesive energy": 2.69}}]}}